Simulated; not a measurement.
{"formula": "CsCaBr3", "space_group": "Pm-3m", "property": "orbital make-up of the electronic states", "method": {"name": "r²SCAN+rVV10, with Löwdin's projections of the states", "program": "our DFT code", "known_error": "In our tests on 61 crystals, our DFT code and VASP agreed within 0.05 eV on a centre and 1 point on a share nine times in ten, but another choice of orbitals often changes a share by 10 to 60% of itself, and typically moves a centre by 0.1 eV, or by 0.3 for an early metal's d and 0.7 for a metal's p."}, "notes": ["Our DFT code projects the states on free atoms' orbitals, made orthogonal by Löwdin's method, and our own script averages over energy, so counts and shares are approximate.", "A shell's centre is the mean energy of the middle 80% of its filled states, over all its element's atoms, and its marks are the means around their 10% and 90% points. Its count includes its share of the bonds, so a formally empty shell has one too.", "Energies are from the valence-band top, and states are counted down to −17 eV. A shell may have gaps between its marks, so its centre is a mean and needn't be a level. Weight in a distant band can pull a mark far out, and the centre too.", "The shares of the highest filled and the lowest empty state are means over any states that are degenerate with them. Those within 0.3 eV can differ, since a flatter band nearby can outweigh that state.", "The rest of the states lies in shells that aren't named, such as most elements' outer s, or in no orbital, as between the atoms. At the lowest empty state it is so large that the named shells are a poor description. Most metals' empty p shells aren't projected on, so their neighbours' counts and shares take in part of that weight.", "The empty d shell of Ca is projected on for the shares, and not for the counts.", "The empty d shell of Cs isn't projected on, so the other atoms' shares take in part of that weight.", "The d shell of Ca is wide enough to take in part of the neighbours' states, so its weight in the filled states can be too high.", "These states are calculated without spin–orbit coupling, which would split Br 4p and Cs 5p.", "The remaining notes are on the crystal's structure and ground state.", "The gap of a halide in r²SCAN+rVV10 is typically 25 to 35% too narrow, by our tests."], "structure": {"cell": {"a": 5.656}, "sites": [["Cs", "1a", 0, 0, 0], ["Ca", "1b", 0.5, 0.5, 0.5], ["Br", "3c", 0, 0.5, 0.5]], "relaxed_in": "r²SCAN+rVV10", "starting_structure": "a calculated one from the Materials Project"}, "values": {"filled_shells": {"Cs 5p": {"electrons_per_atom": 6.0, "centre_eV": -6.59, "lower_mark_eV": -6.6, "upper_mark_eV": -6.5}, "Br 4p": {"electrons_per_atom": 5.8, "centre_eV": -1.08, "lower_mark_eV": -2.0, "upper_mark_eV": -0.3}}, "shares_within_0.3_eV_of_the_valence_band_top_percent": {"Br 4p": 99, "the rest": 1}, "shares_within_0.3_eV_of_the_conduction_band_bottom_percent": {"Ca 3d": 75, "Br 4p": 1, "the rest": 24}, "shares_of_the_highest_filled_state_percent": {"Br 4p": 100}, "shares_of_the_lowest_empty_state_percent": {"the rest": 100}}, "ground_state": {"method": "r²SCAN+rVV10", "program": "our DFT code", "energy_above_hull_meV_per_atom": 0, "magnetic_order": "none"}, "notes_on_the_results": {"notes": ["The highest energy at which Cs 5p holds most of the states is −6.53 eV, and the next band begins 3.60 eV above that."]}, "run_times": {"this_property": ["Our DFT code, r²SCAN+rVV10 single point with density of states, 2 runs (5 atoms, 5×5×5 k-mesh, 10×10×10 k-mesh for the density of states): 11 s each on 4 vCPUs (AMD EPYC).", "Of these, the runs added for the analysis of the shells (methods run: r²SCAN+rVV10) used 44 vCPU-seconds.", "Of these, the runs added for the analysis of the band edges (methods run: r²SCAN+rVV10) used 44 vCPU-seconds.", "A calculation may also rest on runs that weren't added for it."]}}